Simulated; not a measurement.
{"formula": "Cs4PdP2S8", "space_group": "P-1", "property": "relaxed structure and formation energy", "method": {"name": "r²SCAN+rVV10", "program": "dft"}, "notes": ["The hull is built from a list of measured and predicted phases of these elements, in the same method. Most of those were relaxed by a learned potential and then loosely by DFT, which in a few left the potential's cell as it was.", "In our tests the cohesive energies of 22 transition metals missed by 0.4 eV per atom on average, and a compound carries its elements' errors in proportion.", "A label such as Cs1 counts that element's sites, in the structure's order.", "The gap in r²SCAN+rVV10 is typically 20 to 30% too narrow, by our tests."], "structure": {"cell": {"a": 6.961, "b": 7.201, "c": 9.466, "alpha": 88.55, "beta": 72.32, "gamma": 83.2}, "sites": [["Cs", "2i", 0.2922, 0.7555, 0.4808], ["Cs", "2i", 0.3038, 0.3001, 0.125], ["Pd", "1a", 0, 0, 0], ["P", "2i", 0.1534, 0.2592, 0.7324], ["S", "2i", 0.1409, 0.8013, 0.1521], ["S", "2i", 0.2211, 0.4966, 0.8022], ["S", "2i", 0.2069, 0.253, 0.5116], ["S", "2i", 0.3011, 0.0241, 0.8076]], "relaxed_in": "r²SCAN+rVV10", "before_relaxation": {"source": "a calculated one from the Open Quantum Materials Database", "space_group": "P-1", "cell": {"a": 6.995, "b": 7.363, "c": 9.647, "alpha": 87.16, "beta": 78.84, "gamma": 85.48}, "sites": [["Cs", "2i", 0.2592, 0.7755, 0.5153], ["Cs", "2i", 0.2944, 0.3221, 0.1487], ["Pd", "1a", 0, 0, 0], ["P", "2i", 0.1663, 0.2633, 0.7474], ["S", "2i", 0.1202, 0.809, 0.1725], ["S", "2i", 0.2202, 0.5028, 0.8197], ["S", "2i", 0.2281, 0.2618, 0.533], ["S", "2i", 0.3016, 0.0412, 0.845]]}}, "values": {"formation_energy_eV_per_atom": -1.043, "energy_above_hull_meV_per_atom": 5, "cohesive_energy_eV_per_atom": 3.66, "band_gap_eV": 1.98, "gap_is_direct": false, "least_direct_gap_eV": 2.07, "density_g_per_cm3": 3.54, "volume_Å3_per_atom": 29.93, "magnetic_order": "none", "dimensions_of_bonding": 3, "is_polar": false, "nearest_neighbours_Å": {"P–S": 2.0, "Pd–S": 2.34, "Cs–S": 3.46}, "neighbours": {"Cs1": "9 S at 3.46 to 3.90 Å", "Cs2": "9 S at 3.51 to 4.02 Å and 1 Pd at 3.64 Å [1 more S at 4.75 Å]", "Pd": "4 S (2 at 2.34 and 2 at 2.35 Å) [PdS₄ square, angles 83 to 97°]", "P": "4 S (1 at 2.00, 1 at 2.01 and 2 at 2.10 Å)", "S1 and S4": "1 P at 2.10 Å, 1 Pd at 2.34 to 2.35 Å (P–S–Pd 88°) and 4 Cs at 3.57 to 3.95 Å", "S2 and S3": "1 P at 2.00 to 2.01 Å and 5 Cs at 3.46 to 4.02 Å"}, "shortest_distances_of_other_pairs_Å": {"Cs–P": 3.76}, "lowest_mixture_of_other_formulas": [{"formula": "Cs10PdP4S16", "space_group": "P4_2/mmc", "share_of_atoms": 0.591, "formation_energy_eV_per_atom": -1.154, "structure_is_by_analogy": true}, {"formula": "Cs2PdP2S6", "space_group": "Pnma", "share_of_atoms": 0.209, "formation_energy_eV_per_atom": -0.852, "structure_is_by_analogy": true}, {"formula": "Cs4P2S9", "space_group": "C2/c", "share_of_atoms": 0.143, "formation_energy_eV_per_atom": -0.973, "structure_is_by_analogy": true}, {"formula": "PdS", "space_group": "P4_2/m", "share_of_atoms": 0.057, "formation_energy_eV_per_atom": -0.469, "structure_is_from": "the Materials Project"}], "energy_above_that_mixture_meV_per_atom": -17}, "notes_on_the_results": {"notes": ["DFT reaches this structure both by itself and after a learned potential has taken the relaxation's first steps. No distortion of lower symmetry was looked for, except any that an order of spins or orbitals brings, so the crystal may be unstable against one.", "Through its 4 S, Pd shares edges with 2 P. Through its 4 S, P shares an edge with 1 Pd. That count leaves out Cs.", "The formation energy is relative to bcc Cs, fcc Pd (ferromagnetic in r²SCAN+rVV10, unlike the real metal; the moments lower that metal by about 10 meV per Pd atom), black P (measured enthalpies usually start from red P or else from white P, which lies higher) and orthorhombic S₈.", "The crystal lies 5 meV per atom above another structure of this formula, one built by analogy with a form of Cs₄PdP₂Se₈, in space group P2_1/c. That structure has a formation energy of −1.048 eV per atom and 29.8 Å³ per atom, and is listed with 30 atoms in its primitive cell. On its own mesh of k-points, that structure's gap is 1.9 eV in r²SCAN+rVV10.", "No moments survive from a start with parallel spins.", "The band gap is indirect, from Γ to a point near k = (0.06, 0.33, −0.42). The least direct gap lies at the zone-boundary point k = (0.5, 0.5, 0). Here k is in the reciprocal axes of the conventional cell."], "on_the_method": {"known_error": "On compounds with a large volume per atom in our tests, it missed measured formation enthalpies by 0.06 eV per atom and volumes by 1.7% on average. Its competing phases and elements may have used any of our builds. Put on one zero, their energies agreed within 0.13 meV per atom in nine of ten, but about one magnetic run in fifty ended in another state."}}, "run_times": {"relaxation_and_ground_state": ["The learned potential PET-MAD, first guess at the structure, which DFT may not use (15 atoms): 11 s on 4 vCPUs (Intel Xeon).", "r²SCAN+rVV10 single point, 3 runs (15 atoms): from 8 s (24 k-points, spin-polarised) to 18 s (100 k-points) on 16 vCPUs (Intel Xeon), summing to 35 s.", "r²SCAN+rVV10 relaxation, 3 runs (15 atoms): from 6 s (18 k-points, 2 steps) to 14 s (24 k-points, 6 steps) on 16 vCPUs (Intel Xeon), summing to 30 s.", "r²SCAN+rVV10 single point with band energies, 3 runs (15 atoms, 24 k-points): from 7 s (bands at 15 k-points) to 21 s (bands at 59 k-points) on 16 vCPUs, summing to 42 s.", "Together these used 29 vCPU-minutes."]}}